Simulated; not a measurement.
{"formula": "PdGeF6", "space_group": "P-31c", "property": "effective masses", "method": {"name": "r²SCAN without spin–orbit coupling or phonons, as the bare bands' conductivity masses, averaged over each edge's carriers at 300 K", "program": "The DFT code and BoltzTraP2 26.3.1"}, "notes": ["A carrier's mass is the harmonic mean over directions.", "The distance to the next band is the least at one k-point, among the states within 0.1 eV of the edge.", "The moments are held in their order, which a real crystal may have lost at 300 K. Another order, even of nearly the same energy, can halve or double a heavy mass.", "Values are capped at 50 mₑ. A heavier mass is only rough, and the interpolation's noise can make it far too light.", "Coordinates of k are in the reciprocal axes of the conventional cell.", "The remaining notes are on the crystal's structure and ground state.", "r²SCAN can choose the wrong magnetic order, or give one to a crystal that really has none."], "caution": "Some of these results are doubtful; see the notes after them.", "structure": {"cell": {"a": 4.915, "c": 9.289}, "sites": [["Pd", "2c", "1/3", "2/3", 0.25], ["Ge", "2b", 0, 0, 0], ["F", "12i", 0.0129, 0.3063, 0.6121]], "relaxed_in": "r²SCAN", "starting_structure": "a calculated one from the Alexandria database"}, "values": {"electron_mass_mₑ": 30, "electron_masses_by_direction_mₑ": {"in the ab plane": 25, "along c": "over 50"}, "electron_density_of_states_mass_mₑ": 22, "effective_density_of_conduction_states_at_300_K_per_cm3": 2.6e+21, "conduction_bottom_at": "near k = (0.33, 0.33, 0.22)", "distance_to_the_next_conduction_band_of_its_spin_eV": 0.06, "hole_mass_mₑ": 18, "hole_masses_by_direction_mₑ": {"in the ab plane": 47, "along c": 8.1}, "hole_density_of_states_mass_mₑ": 26, "effective_density_of_valence_states_at_300_K_per_cm3": 3.4e+21, "valence_top_at": "A", "distance_to_the_next_valence_band_of_its_spin_eV": 0.0}, "ground_state": {"method": "r²SCAN", "program": "dft", "energy_above_hull_meV_per_atom": 10, "magnetic_order": "antiferromagnetic"}, "notes_on_the_results": {"notes": ["Electrons, whose edge lies at a point near k = (0.33, 0.33, 0.22): 24.8 mₑ in the ab plane and 50 along c, with a harmonic mean of 29.8. Their density-of-states mass, with all bands and valleys, is 21.9 mₑ. At the edge's own wavevector, the next band of its spin lies 0.13 eV higher. Among the states within 0.1 eV of the edge, that vertical distance falls to about 0.06 eV.", "Two bands of one spin meet at the valence top, to within 5 meV.", "The gap of these bands, 2.50 eV, is well under HSE06's, 4.32, so their edges may be other states than the real ones, or have other shapes.", "The remaining notes are on the crystal's structure and ground state.", "The crystal lies 10 meV per atom above another structure of this formula, one from Alexandria in space group R-3.", "Without a U, the gap in r²SCAN of a compound with moments on an open d shell can be several times too narrow."], "on_the_method": {"known_error": "We have no test on magnets or on bands as narrow as its electrons' and holes', whose masses depend strongly on the functional, and whose real carriers often hop as small polarons."}}, "run_times": {"this_property": ["r²SCAN single point with band energies, 5 runs (16 atoms, 256 k-points, spin-polarised): from 11 s (bands at 2 k-points) to 63 s (bands at 320 k-points) on 16 vCPUs (AMD EPYC), summing to 3.1 min.", "BoltzTraP2, band interpolation and Boltzmann transport (16 atoms, 14 bands, 182 irreducible k-points): 7 s on 4 vCPUs (AMD EPYC).", "Together these used 50 vCPU-minutes."]}}